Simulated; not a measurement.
{"formula": "C9H13F6N2O2PRu", "space_group": "P1", "property": "electric field gradients and quadrupole couplings", "method": {"name": "r²SCAN+rVV10", "program": "dft", "known_error": "In our tests on 74 crystals, 83 quadrupole couplings of various elements lay typically 10% from the measured ones, and within 25% four times in five, though small ones can be far off."}, "notes": ["The gradients are for atoms at rest. Vzz is the tensor's principal value of largest size. A coupling is the size of eQVzz/h, for the isotope's tabulated quadrupole moment Q (Stone, IAEA, INDC(NDS)-0833, 2021). A site's number counts its element's sites in the structure's order.", "Our tests had no ²H, and no ¹⁴N in a molecule. Where water or a CH₃, NH₃ or NH₄ group turns, a measured coupling is an average, and can be far smaller.", "The remaining notes are on the crystal's structure and ground state.", "In a crystal of molecules, the gap in r²SCAN+rVV10 was typically 35 to 45% narrower than by G₀W₀ in our tests."], "caution": "Some of these results are doubtful; see the notes after them.", "structure": {"cell": {"a": 6.266, "b": 9.165, "c": 11.614, "alpha": 99.1, "beta": 103.52, "gamma": 95.35}, "sites": [["N", "1a", -0.0075, -0.0011, 0.0054], ["N", "1a", 0.0319, 0.7561, 0.8526], ["N", "1a", 0.6157, 0.4923, 0.2863], ["N", "1a", 0.7361, 0.2767, 0.139], ["H", "1a", 0.0411, 0.1096, 0.0432], ["H", "1a", 0.1196, 0.949, 0.5877], ["H", "1a", 0.1627, 0.7275, 0.8203], ["H", "1a", 0.1625, 0.2631, 0.36], ["H", "1a", 0.2162, 0.2022, 0.7204], ["H", "1a", 0.1934, 0.6713, 1.0061], ["H", "1a", 0.1996, 0.914, 0.1485], ["H", "1a", 0.4255, 0.5601, 0.1291], ["H", "1a", 0.463, 0.1566, 0.485], ["H", "1a", 0.5225, 0.5369, 0.3403], ["H", "1a", 0.5185, 0.8825, 0.7071], ["H", "1a", 0.5615, 0.3678, -0.0088], ["H", "1a", 0.6148, 0.1344, 0.836], ["H", "1a", 0.6553, 0.1757, 0.0905], ["H", "1a", 0.7024, 0.3996, 0.5689], ["H", "1a", 0.5721, 0.9653, 0.3372], ["H", "1a", 0.7532, 0.5678, 0.3003], ["H", "1a", 0.7857, 0.4883, 0.0944], ["H", "1a", 0.7767, 0.7884, 0.587], ["H", "1a", 0.8423, 0.9658, 0.0212], ["H", "1a", 0.8978, 0.2802, 0.135], ["H", "1a", 0.9611, 0.3003, 0.8385], ["H", "1a", 0.8986, 0.6817, 0.8041], ["H", "1a", 0.9207, 0.7118, 0.0028], ["H", "1a", 0.9205, 0.0165, 0.2776], ["H", "1a", 1.0523, 0.4539, 0.5042], ["Ru", "1a", 0.687, 0.2767, 0.3145], ["Ru", "1a", 0.9951, 0.9783, 0.8222], ["C", "1a", 0.0055, -0.0071, 0.6367], ["C", "1a", 0.0196, 0.2361, 0.3939], ["C", "1a", 0.0577, 0.1371, 0.7104], ["C", "1a", 0.0762, 0.7491, 0.9827], ["C", "1a", 0.1639, 0.9073, 0.0514], ["C", "1a", 0.3062, 0.336, 0.1438], ["C", "1a", 0.3715, 0.9618, 0.0144], ["C", "1a", 0.4905, 0.4623, 0.1584], ["C", "1a", 0.6213, 0.1763, 0.4638], ["C", "1a", 0.6473, 0.4024, 0.0861], ["C", "1a", 0.6621, 0.9554, 0.7037], ["C", "1a", 0.7179, 0.0999, 0.7763], ["C", "1a", 0.6836, 0.0666, 0.3804], ["C", "1a", 0.7567, 0.3139, 0.5113], ["C", "1a", 0.8093, 0.9025, 0.6353], ["C", "1a", 0.9137, 0.1933, 0.7785], ["C", "1a", 0.8819, 0.0962, 0.3464], ["C", "1a", 0.9562, 0.3445, 0.4749], ["P", "1a", 0.1829, 0.721, 0.3562], ["P", "1a", 0.4623, 0.5357, 0.7592], ["O", "1a", 0.1289, 0.3239, 0.0668], ["O", "1a", 0.3311, 0.0114, 0.9146], ["O", "1a", 0.3555, 0.2394, 0.2118], ["O", "1a", 0.5596, 0.9559, 0.075], ["F", "1a", 0.0225, 0.6973, 0.4443], ["F", "1a", 0.1294, 0.5435, 0.2983], ["F", "1a", 0.2364, 0.8965, 0.4126], ["F", "1a", 0.2538, 0.6011, 0.6834], ["F", "1a", 0.3076, 0.4676, 0.8364], ["F", "1a", 0.3411, 0.7435, 0.2667], ["F", "1a", 0.3912, 0.6878, 0.4553], ["F", "1a", 0.4036, 0.3825, 0.6615], ["F", "1a", 0.5223, 0.6907, 0.8569], ["F", "1a", 0.6186, 0.605, 0.682], ["F", "1a", 0.6743, 0.474, 0.8351], ["F", "1a", 0.9722, 0.7498, 0.2549]], "relaxed_in": "r²SCAN+rVV10", "starting_structure": "a measured one from the Crystallography Open Database"}, "values": {"sites": {"N1": {"Vzz_1e21_V_per_m2": -4.35, "asymmetry": 0.75, "Vzz_axis": "at 67° to the line to its nearest atom, an H", "isotope": "14N", "quadrupole_coupling_size_MHz": 2.15, "highest_NQR_line_MHz": 2.02}, "N2": {"Vzz_1e21_V_per_m2": -4.52, "asymmetry": 0.68, "Vzz_axis": "at 64° to the line to its nearest atom, an H", "isotope": "14N", "quadrupole_coupling_size_MHz": 2.23, "highest_NQR_line_MHz": 2.06}, "N3": {"Vzz_1e21_V_per_m2": -4.79, "asymmetry": 0.55, "Vzz_axis": "at 66° to the line to its nearest atom, an H", "isotope": "14N", "quadrupole_coupling_size_MHz": 2.37, "highest_NQR_line_MHz": 2.1}, "N4": {"Vzz_1e21_V_per_m2": -4.19, "asymmetry": 0.84, "Vzz_axis": "at 61° to the line to its nearest atom, an H", "isotope": "14N", "quadrupole_coupling_size_MHz": 2.07, "highest_NQR_line_MHz": 1.99}, "H1": {"Vzz_1e21_V_per_m2": 2.99, "asymmetry": 0.12, "isotope": "2H", "quadrupole_coupling_size_MHz": 0.206, "highest_NQR_line_MHz": 0.161}, "H2": {"Vzz_1e21_V_per_m2": 2.85, "asymmetry": 0.06, "isotope": "2H", "quadrupole_coupling_size_MHz": 0.197, "highest_NQR_line_MHz": 0.151}, "H3": {"Vzz_1e21_V_per_m2": 3.38, "asymmetry": 0.07, "isotope": "2H", "quadrupole_coupling_size_MHz": 0.234, "highest_NQR_line_MHz": 0.179}, "H4": {"Vzz_1e21_V_per_m2": 2.79, "asymmetry": 0.04, "isotope": "2H", "quadrupole_coupling_size_MHz": 0.193, "highest_NQR_line_MHz": 0.146}, "H5": {"Vzz_1e21_V_per_m2": 2.82, "asymmetry": 0.04, "isotope": "2H", "quadrupole_coupling_size_MHz": 0.195, "highest_NQR_line_MHz": 0.148}, "H6": {"Vzz_1e21_V_per_m2": 2.75, "asymmetry": 0.04, "isotope": "2H", "quadrupole_coupling_size_MHz": 0.19, "highest_NQR_line_MHz": 0.144}, "H7": {"Vzz_1e21_V_per_m2": 2.72, "asymmetry": 0.04, "isotope": "2H", "quadrupole_coupling_size_MHz": 0.188, "highest_NQR_line_MHz": 0.143}, "H8": {"Vzz_1e21_V_per_m2": 2.74, "asymmetry": 0.04, "isotope": "2H", "quadrupole_coupling_size_MHz": 0.189, "highest_NQR_line_MHz": 0.144}, "H9": {"Vzz_1e21_V_per_m2": 2.87, "asymmetry": 0.04, "isotope": "2H", "quadrupole_coupling_size_MHz": 0.198, "highest_NQR_line_MHz": 0.15}, "H10": {"Vzz_1e21_V_per_m2": 3.36, "asymmetry": 0.08, "isotope": "2H", "quadrupole_coupling_size_MHz": 0.232, "highest_NQR_line_MHz": 0.179}, "H11": {"Vzz_1e21_V_per_m2": 2.87, "asymmetry": 0.05, "isotope": "2H", "quadrupole_coupling_size_MHz": 0.198, "highest_NQR_line_MHz": 0.151}, "H12": {"Vzz_1e21_V_per_m2": 2.71, "asymmetry": 0.05, "isotope": "2H", "quadrupole_coupling_size_MHz": 0.187, "highest_NQR_line_MHz": 0.143}, "H13": {"Vzz_1e21_V_per_m2": 2.8, "asymmetry": 0.03, "isotope": "2H", "quadrupole_coupling_size_MHz": 0.193, "highest_NQR_line_MHz": 0.146}, "H14": {"Vzz_1e21_V_per_m2": 3.2, "asymmetry": 0.08, "isotope": "2H", "quadrupole_coupling_size_MHz": 0.221, "highest_NQR_line_MHz": 0.171}, "H15": {"Vzz_1e21_V_per_m2": 2.81, "asymmetry": 0.04, "isotope": "2H", "quadrupole_coupling_size_MHz": 0.194, "highest_NQR_line_MHz": 0.148}, "H16": {"Vzz_1e21_V_per_m2": 2.82, "asymmetry": 0.05, "isotope": "2H", "quadrupole_coupling_size_MHz": 0.195, "highest_NQR_line_MHz": 0.148}, "H17": {"Vzz_1e21_V_per_m2": 3.41, "asymmetry": 0.09, "isotope": "2H", "quadrupole_coupling_size_MHz": 0.235, "highest_NQR_line_MHz": 0.182}, "H18": {"Vzz_1e21_V_per_m2": 2.69, "asymmetry": 0.05, "isotope": "2H", "quadrupole_coupling_size_MHz": 0.186, "highest_NQR_line_MHz": 0.142}, "H19": {"Vzz_1e21_V_per_m2": 2.85, "asymmetry": 0.03, "isotope": "2H", "quadrupole_coupling_size_MHz": 0.197, "highest_NQR_line_MHz": 0.149}, "H20": {"Vzz_1e21_V_per_m2": 2.95, "asymmetry": 0.1, "isotope": "2H", "quadrupole_coupling_size_MHz": 0.204, "highest_NQR_line_MHz": 0.158}, "H21": {"Vzz_1e21_V_per_m2": 3.07, "asymmetry": 0.1, "isotope": "2H", "quadrupole_coupling_size_MHz": 0.212, "highest_NQR_line_MHz": 0.165}, "H22": {"Vzz_1e21_V_per_m2": 2.85, "asymmetry": 0.07, "isotope": "2H", "quadrupole_coupling_size_MHz": 0.197, "highest_NQR_line_MHz": 0.151}, "H23": {"Vzz_1e21_V_per_m2": 3.38, "asymmetry": 0.09, "isotope": "2H", "quadrupole_coupling_size_MHz": 0.234, "highest_NQR_line_MHz": 0.181}, "H24": {"Vzz_1e21_V_per_m2": 2.69, "asymmetry": 0.04, "isotope": "2H", "quadrupole_coupling_size_MHz": 0.186, "highest_NQR_line_MHz": 0.141}, "H25": {"Vzz_1e21_V_per_m2": 2.87, "asymmetry": 0.05, "isotope": "2H", "quadrupole_coupling_size_MHz": 0.199, "highest_NQR_line_MHz": 0.151}, "H26": {"Vzz_1e21_V_per_m2": 2.81, "asymmetry": 0.05, "isotope": "2H", "quadrupole_coupling_size_MHz": 0.194, "highest_NQR_line_MHz": 0.148}, "Ru1": {"Vzz_1e21_V_per_m2": 6.68, "asymmetry": 0.53, "isotope": "101Ru", "quadrupole_coupling_size_MHz": 74.3, "highest_NQR_line_MHz": 21.2}, "Ru2": {"Vzz_1e21_V_per_m2": 6.69, "asymmetry": 0.45, "isotope": "101Ru", "quadrupole_coupling_size_MHz": 74.4, "highest_NQR_line_MHz": 21.5}, "C1": {"Vzz_1e21_V_per_m2": 2.61, "asymmetry": 0.2}, "C2": {"Vzz_1e21_V_per_m2": 2.98, "asymmetry": 0.2}, "C3": {"Vzz_1e21_V_per_m2": 3.6, "asymmetry": 0.19}, "C4": {"Vzz_1e21_V_per_m2": 2.85, "asymmetry": 0.5}, "C5": {"Vzz_1e21_V_per_m2": 2.73, "asymmetry": 0.32}, "C6": {"Vzz_1e21_V_per_m2": 3.75, "asymmetry": 0.49}, "C7": {"Vzz_1e21_V_per_m2": 3.64, "asymmetry": 0.48}, "C8": {"Vzz_1e21_V_per_m2": 2.78, "asymmetry": 0.29}, "C9": {"Vzz_1e21_V_per_m2": 3.13, "asymmetry": 0.13}, "C10": {"Vzz_1e21_V_per_m2": 2.86, "asymmetry": 0.56}, "C11": {"Vzz_1e21_V_per_m2": 2.68, "asymmetry": 0.2}, "C12": {"Vzz_1e21_V_per_m2": 3.52, "asymmetry": 0.15}, "C13": {"Vzz_1e21_V_per_m2": 3.1, "asymmetry": 0.26}, "C14": {"Vzz_1e21_V_per_m2": 3.21, "asymmetry": 0.22}, "C15": {"Vzz_1e21_V_per_m2": 3.62, "asymmetry": 0.19}, "C16": {"Vzz_1e21_V_per_m2": 2.79, "asymmetry": 0.28}, "C17": {"Vzz_1e21_V_per_m2": 3.2, "asymmetry": 0.16}, "C18": {"Vzz_1e21_V_per_m2": 3.36, "asymmetry": 0.27}, "P1": {"Vzz_1e21_V_per_m2": 0.155, "asymmetry": 1.0}, "P2": {"Vzz_1e21_V_per_m2": 0.14, "asymmetry": 0.41}, "O1": {"Vzz_1e21_V_per_m2": -12.8, "asymmetry": 0.35, "isotope": "17O", "quadrupole_coupling_size_MHz": 7.93, "highest_NQR_line_MHz": 2.33}, "O2": {"Vzz_1e21_V_per_m2": 10.1, "asymmetry": 0.57, "isotope": "17O", "quadrupole_coupling_size_MHz": 6.22, "highest_NQR_line_MHz": 1.77}, "O3": {"Vzz_1e21_V_per_m2": 9.97, "asymmetry": 0.56, "isotope": "17O", "quadrupole_coupling_size_MHz": 6.17, "highest_NQR_line_MHz": 1.75}, "O4": {"Vzz_1e21_V_per_m2": -13.4, "asymmetry": 0.32, "isotope": "17O", "quadrupole_coupling_size_MHz": 8.31, "highest_NQR_line_MHz": 2.45}, "F1": {"Vzz_1e21_V_per_m2": 19.0, "asymmetry": 0.05}, "F2": {"Vzz_1e21_V_per_m2": 18.7, "asymmetry": 0.08}, "F3": {"Vzz_1e21_V_per_m2": 19.1, "asymmetry": 0.03}, "F4": {"Vzz_1e21_V_per_m2": 18.9, "asymmetry": 0.05}, "F5": {"Vzz_1e21_V_per_m2": 18.9, "asymmetry": 0.03}, "F6": {"Vzz_1e21_V_per_m2": 18.8, "asymmetry": 0.02}, "F7": {"Vzz_1e21_V_per_m2": 18.9, "asymmetry": 0.07}, "F8": {"Vzz_1e21_V_per_m2": 19.1, "asymmetry": 0.02}, "F9": {"Vzz_1e21_V_per_m2": 18.7, "asymmetry": 0.07}, "F10": {"Vzz_1e21_V_per_m2": 18.6, "asymmetry": 0.05}, "F11": {"Vzz_1e21_V_per_m2": 18.9, "asymmetry": 0.05}, "F12": {"Vzz_1e21_V_per_m2": 18.8, "asymmetry": 0.06}}}, "ground_state": {"method": "r²SCAN+rVV10", "program": "dft", "energy_above_hull_meV_per_atom": 150, "magnetic_order": "none"}, "notes_on_the_results": {"notes": ["By Löwdin's projections, N1's p orbital along the axis of Vzz holds 1.55 electrons, and the two across it 1.30 each on average; N2's p orbital along the axis of Vzz holds 1.56 electrons, and the two across it 1.30 each on average; N3's p orbital along the axis of Vzz holds 1.56 electrons, and the two across it 1.29 each on average. These counts move charge from anions to cations, so they compare only between sites with like neighbours, and to about 0.03 electron. In our tests such counts followed large changes of a gradient, but not always those of about 10%.", "Where the asymmetry is near 1, Vzz's sign and axis say little.", "The remaining notes are on the crystal's structure and ground state.", "The crystal's relaxation moved far from the starting structure.", "Its volume ends 6% smaller than in the measured structure from which it began. The calculation leaves out thermal and zero-point expansion."]}, "run_times": {"this_property": ["r²SCAN+rVV10 single point with electric field gradients (68 atoms, 72 k-points): 42 s on 16 vCPUs (AMD EPYC).", "r²SCAN+rVV10 single point (68 atoms, 72 k-points): 2.1 min on 16 vCPUs (Intel Xeon).", "Together these used 45 vCPU-minutes."]}}